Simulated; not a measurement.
{"capacitor": "A film of polar (Pca2₁) ZrO₂ (111), 6 cation planes thick, at the polar bulk's lattice, between Pt(111) electrodes", "model": "It's a periodic stack at 0 K, which starts as one domain with abrupt, coherent interfaces, though the search may move their outermost anions. One slab of the electrode joins the film's top to the next image's bottom, which shorts the capacitor. The cell's area is 45.7 Å², each plane has 4 of the film's cations, and the electrodes are strained onto it. Unless a change is named, the film starts stoichiometric, with each face ending in a whole plane of O, one for each outermost cation. Its polar axis is at about 55° to its normal. Polarisation is counted from the cubic fluorite's, with every O kept between its two planes of cations.", "method": "Plane-wave PAW DFT in VASP 6.6.1 at 520 eV, with 4 irreducible k-points, Gaussian smearing of 0.15 eV and no spin. For each face the learned potential PET-MAD proposed structures, from a basin-hopping search of the registry and the outermost atoms' places, at one orientation of the electrode. Where it found several low ones, they were ranked by three DFT steps each, in a film of 4 cation planes whose middle was held as in the bulk. The whole stack's atoms and its third cell vector were then relaxed in r²SCAN+rVV10, with PET-MAD proposing the steps. Every other method is a single point on that structure. A barrier is the distance from the Fermi level to the film's band edge, extrapolated to its outermost cations along the straight line of the electrostatic potential at its middle's atoms, whose slope is the field. In a polar (001) fluorite that line is fitted with a tail from each face, which falls to 31% a plane, so its field is the one that the middle would have without the faces' distortions. r²SCAN+rVV10's edges are those of a crystal that repeats the film's middle, on a Γ-centred mesh and without spin–orbit coupling. Each other method's edges are those, moved by its difference from r²SCAN+rVV10 in the bulk. r²SCAN+rVV10, PBEsol, LDA and RPBE, whose gaps are too small, are each self-consistent in the whole stack, as is TASK, whose gap is wider. The values with HSE06's edges keep r²SCAN+rVV10's potential and Fermi level in the stack. The polarisation is the Berry phase of the crystal that repeats the middle, and the displacement field adds the electrons' response to the film's field, by PBEsol's optical permittivity. A layer's offset is null where it lacks a fifth or more of the bulk's anions. A contact is a pair within 1.2 times the sum of its covalent radii, and isn't a bond where anions lie between two metals.", "known_errors": "These ideal interfaces miss our marks against measured ones, which are rough, oxidised and full of defects. Our 52 barriers with HSE06's edges are a mean of 0.6 eV (28%) off, counting three that we couldn't calculate as wholly wrong, and their changes between electrodes 0.47 eV (94%), with 71% of signs right. In GaN the Fermi level always came out too near the valence band, by up to 1.2 eV. In our own tests, HSE06 in the whole stack differed from its edges alone by a mean of 0.15 eV, and by up to 0.7 (25%). An electrode twice as thick moved two stacks' barriers by up to 0.07 eV (3%), and Quantum ESPRESSO matched VASP's PBEsol barriers to a mean of 0.01 eV (under 1%). The barriers' changes on switching also miss our mark. Eight are a mean of 0.7 eV (130%) from measured ones, which is worse than guessing no change. SrRuO₃'s screening length on BaTiO₃ is 2.1 and 3.4 times two measured ones. An electrode twice as thick moved two stacks' changes by 0.05 eV (14 and 10%). Faces of nearly the same energy can have very different barriers, and the search can miss a lower one. Between HfO₂, Hf₀.₅Zr₀.₅O₂ and ZrO₂ on one electrode, beyond the usual shift between those films, 30% of the barriers differed by over 0.25 eV (14% of their mean), and the worst by 2.5 eV, which can reverse the change on switching. So such a difference may come from the face that was found, and not from the film or electrode.", "numerical_checks": "The relaxation took 7 DFT points, and left a largest force of 0.021 eV/Å. A single point with spin ended with no moment over 0.05 µB. A finer k-mesh moves PBEsol's barriers by up to 0.012 eV (0.3% of its gap), and the voltage across the film from -0.079 to -0.075 V (by 6%).", "the_film's_bulk": {"lattice": "stress-free", "atoms_in_its_cell": 12, "that_cell's_r²SCAN+rVV10_edges_A": [5.269, 5.059, 5.081], "angles_deg": [90.0, 90.0, 90.0], "gaps_eV": {"r²SCAN+rVV10": 4.39, "PBEsol": 3.83, "LDA": 3.79, "RPBE": 3.93, "TASK": 5.1, "HSE06": 5.53}, "the_polar_phase's_r²SCAN+rVV10_polarisation_across_the_film_uC_per_cm2": 31.7, "its_PBEsol_optical_permittivity": 5.53}, "the_electrodes": {"crystal": "fcc Pt", "face": "Pt(111)", "r²SCAN+rVV10_bulk_a_b_c_A": [3.935, 3.935, 3.935], "principal_strains_to_fit_the_film_percent": [0.0, -2.6], "atomic_planes": 5, "atoms_in_its_first_plane": {"Pt": 7}}, "on_switching": {"about": "The downward state is the upward one inverted. Each polarity has its own lowest interfaces, so these include any change in their bonding or registry, which a real electrode may not follow. The effective screening length is ε₀ times the barrier's change over the displacement field's, and is negative where that bonding outweighs the imperfect screening.", "either_electrode": {"electron_barrier_with_the_polarisation_pointing_away_less_towards_it_eV": {"r²SCAN+rVV10": 0.09, "PBEsol": 0.08, "LDA": 0.08, "RPBE": 0.07, "TASK": 0.1, "the_methods_agree_in_sign": "yes", "PBEsol_on_a_finer_k-mesh": 0.07}, "r²SCAN+rVV10_effective_screening_length_A": 0.012}}, "polarised_upwards": {"outcome": "It stays polar, with 97% of the bulk's polarisation across its middle.", "between_the_outermost_cation_planes_A": 14.79, "barriers_at_the_bottom_and_top_eV": {"HSE06's edges on r²SCAN+rVV10's line-up": {"for_electrons": [2.68, 2.59], "for_holes": [2.84, 2.92]}, "r²SCAN+rVV10": {"for_electrons": [2.27, 2.18], "for_holes": [2.11, 2.2]}, "PBEsol": {"for_electrons": [1.98, 1.9], "for_holes": [1.84, 1.92]}, "LDA": {"for_electrons": [1.94, 1.85], "for_holes": [1.84, 1.92]}, "RPBE": {"for_electrons": [2.02, 1.95], "for_holes": [1.9, 1.97]}, "TASK": {"for_electrons": [2.7, 2.6], "for_holes": [2.38, 2.49]}, "PBEsol_on_a_finer_k-mesh": {"for_electrons": [1.98, 1.91], "for_holes": [1.83, 1.9]}}, "upward_field_in_the_film_MV_per_cm": {"r²SCAN+rVV10": -0.6, "PBEsol": -0.5, "LDA": -0.6, "RPBE": -0.5, "TASK": -0.7}, "r²SCAN+rVV10_in_the_middle": {"upward_polarisation_of_its_structure_at_no_field_uC_per_cm2": 30.7, "upward_displacement_field_uC_per_cm2": 30.4, "strain_across_the_film_percent": 0.0}, "r²SCAN+rVV10_cation_planes_from_the_bottom": {"height_A": [0.0, 2.96, 5.92, 8.88, 11.85, 14.79], "cations'_offset_above_their_layer's_anions_A": [0.12, 0.17, 0.16, 0.17, 0.16, 0.23], "that_offset_in_the_bulk_A": [0.17, 0.17, 0.17, 0.17, 0.17, 0.17], "states_at_the_Fermi_level_per_eV_and_cation": [0.026, 0.0017, 9.6e-05, 0.00013, 0.0022, 0.033], "cations'_mean_Bader_charge_e": [2.63, 2.68, 2.68, 2.68, 2.68, 2.58]}, "r²SCAN+rVV10_interfaces": {"bottom": {"outermost_cations_to_the_electrode's_first_plane_A": 3.01, "that_plane's_buckling_A": 0.15, "outermost_non-metals'_heights_beyond_those_cations_A": {"O": [0.47, 0.8, 0.92, 1.09]}, "contacts_from_the_film_to_the_electrode": [{"pair": "O–Pt", "per_nm2": 6.6, "shortest_and_mean_A": [2.01, 2.09]}, {"pair": "Zr–Pt", "per_nm2": 21.9, "shortest_and_mean_A": [3.07, 3.4]}], "Bader_charge_of_the_electrode's_nearer_half_e_per_nm2": 0.33, "outermost_non-metals'_mean_Bader_charges_e": {"O": -1.21}, "search": "Of 192 structures relaxed on PET-MAD, no other was distinct and low enough to try in DFT."}, "top": {"outermost_cations_to_the_electrode's_first_plane_A": 2.75, "that_plane's_buckling_A": 0.31, "outermost_non-metals'_heights_beyond_those_cations_A": {"O": [-0.27, 0.59, 0.74, 0.82]}, "contacts_from_the_film_to_the_electrode": [{"pair": "O–Pt", "per_nm2": 6.6, "shortest_and_mean_A": [2.07, 2.12]}, {"pair": "Zr–Pt", "per_nm2": 28.4, "shortest_and_mean_A": [2.82, 3.3]}], "Bader_charge_of_the_electrode's_nearer_half_e_per_nm2": -1.6, "outermost_non-metals'_mean_Bader_charges_e": {"O": -1.23}, "search": "PET-MAD relaxed 192 structures, and DFT tried 3. In J/m² over the chosen one they had 0.00, 0.01, 0.15 in r²SCAN+rVV10, roughly, and 0.00, 0.01, 0.30 on PET-MAD."}}, "r²SCAN+rVV10_structure": {"formula": "O48Zr24Pt35", "cell_A": [[-3.504, 6.256, 0.0], [-7.305, 0.0, 0.0], [2.925, 2.923, 29.943]], "only_these_atoms_are_printed": "those from 0.7 Å inside the outermost cations' planes to 3.7 Å outside", "atoms_x_y_z_A": "Pt -6.30 0.22 -3.10; Pt -7.76 4.66 -3.09; Pt -5.13 5.56 -3.04; Pt -5.68 2.89 -2.99; Pt -8.33 1.95 -2.97; Pt -3.69 1.06 -2.96; Pt -3.10 3.75 -2.95; O -7.83 4.66 -1.09; O -0.98 1.72 -0.92; O -3.25 4.28 -0.80; O -5.54 1.29 -0.47; O -5.44 5.42 -0.20; Zr -7.25 0.06 -0.18; Zr -3.79 0.09 0.00; Zr -5.09 3.28 0.01; Zr -8.87 3.35 0.17; O -3.33 2.11 0.54; O -4.92 5.60 14.22; O -8.57 3.64 14.52; Zr -6.66 4.38 14.66; Zr -3.13 4.39 14.82; Zr -4.80 1.46 14.82; Zr -0.95 1.37 14.85; O -6.44 0.21 15.37; O -2.86 1.78 15.53; O -4.95 3.49 15.61; Pt -7.22 5.08 17.34; Pt -5.77 0.57 17.47; Pt -7.80 2.43 17.49; Pt -3.10 1.51 17.56; Pt -4.61 6.00 17.60; Pt -2.53 4.22 17.62; Pt -5.20 3.32 17.65"}}, "run_times": ["r²SCAN+rVV10 relaxation of the film's bulk crystal in VASP (12 atoms): 715 s on 32 vCPUs (AMD EPYC).", "r²SCAN+rVV10, PBEsol, LDA, RPBE, TASK band edges of the film's bulk crystal in VASP (12 atoms): 106 s on 32 vCPUs (AMD EPYC).", "HSE06 band edges of the film's bulk crystal in VASP (12 atoms): 2,530 s on 32 vCPUs (AMD EPYC).", "r²SCAN+rVV10 Berry phases and PBEsol optical permittivity of the film's bulk crystal in VASP (12 atoms): 964 s on 32 vCPUs (AMD EPYC).", "r²SCAN+rVV10 relaxation of an electrode's bulk crystal in VASP (4 atoms): 309 s on 16 vCPUs (AMD EPYC).", "search for an interface's structure with the learned potential PET-MAD, 2 runs (71 atoms): 411 to 463 s each on 32 vCPUs (AMD EPYC).", "first relaxation of a capacitor with the learned potential PET-MAD, 4 runs (83 to 107 atoms): 15 to 19 s each on 8 vCPUs (AMD EPYC, Intel Xeon).", "r²SCAN+rVV10 relaxation of a capacitor in VASP, with steps from PET-MAD, 4 runs (83 to 107 atoms): 1,439 to 3,713 s each on 32 vCPUs (AMD EPYC).", "r²SCAN+rVV10 single point of a capacitor in VASP, with Bader charges by critic2 (107 atoms): 1,127 s on 32 vCPUs (AMD EPYC).", "PBEsol, LDA, RPBE single points of a capacitor in VASP (107 atoms): 1,139 s on 32 vCPUs (AMD EPYC).", "PBEsol single point of a capacitor in VASP (107 atoms): 728 s on 32 vCPUs (AMD EPYC).", "r²SCAN+rVV10 single point of a capacitor with spin in VASP (107 atoms): 2,949 s on 32 vCPUs (Intel Xeon).", "TASK single point of a capacitor in VASP (107 atoms): 689 s on 32 vCPUs (AMD EPYC).", "r²SCAN+rVV10 band edges and Berry phase of a crystal that repeats the film's middle in VASP (12 atoms): 153 s on 32 vCPUs (AMD EPYC)."]}